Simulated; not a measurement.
{"formula": "CuSiO3·H2O", "space_group": "R-3", "property": "electric field gradients and quadrupole couplings", "method": {"name": "r²SCAN+U (U = 3 eV on Cu)", "program": "dft", "known_error": "In our tests on 74 crystals, none a known magnet or with a U, 83 quadrupole couplings lay typically 10% from the measured ones, but small ones can be far off, and in four salts with nearly degenerate d orbitals Fe's Mössbauer splittings were mostly 1.6 to 3 times too large."}, "notes": ["The gradients are for atoms at rest. Vzz is the tensor's principal value of largest size. A coupling is the size of eQVzz/h, for the isotope's tabulated quadrupole moment Q (Stone, IAEA, INDC(NDS)-0833, 2021). A site's number counts its element's sites in the structure's order.", "The gradients are those of the magnetic state, whose order, uneven filling of the orbitals or slight distortion can give a site a gradient or an asymmetry that the structure's symmetry forbids. Where it makes a site's atoms differ, the largest is given. An NQR line leaves out the hyperfine field of that order, which would split it.", "Our tests had no ²H. Where water or a CH₃, NH₃ or NH₄ group turns, a measured coupling is an average, and can be far smaller.", "The remaining notes are on the crystal's structure and ground state.", "In our tests on ten oxides and oxychlorides of divalent Cu, the gap in r²SCAN with a U missed measured ones by 0.4 eV on average, and was from 1.0 too narrow to 0.4 too wide.", "r²SCAN+U can choose the wrong magnetic order, or give one to a crystal that really has none."], "caution": "Some of these results are doubtful; see the notes after them.", "values": {"sites": {"Cu": {"Vzz_1e21_V_per_m2": -16.4, "asymmetry": 0.33, "Vzz_axis": "at 85° to its shortest bond (to O)", "isotope": "63Cu", "quadrupole_coupling_size_MHz": 87.1, "highest_NQR_line_MHz": 44.3}, "H1": {"Vzz_1e21_V_per_m2": 3.16, "asymmetry": 0.1, "isotope": "2H", "quadrupole_coupling_size_MHz": 0.218, "highest_NQR_line_MHz": 0.169}, "H2": {"Vzz_1e21_V_per_m2": 3.63, "asymmetry": 0.08, "isotope": "2H", "quadrupole_coupling_size_MHz": 0.251, "highest_NQR_line_MHz": 0.194}, "Si": {"Vzz_1e21_V_per_m2": 2.0, "asymmetry": 0.99}, "O1": {"Vzz_1e21_V_per_m2": -7.9, "asymmetry": 0.16, "isotope": "17O", "quadrupole_coupling_size_MHz": 4.89, "highest_NQR_line_MHz": 1.46}, "O2": {"Vzz_1e21_V_per_m2": -11.9, "asymmetry": 0.97, "isotope": "17O", "quadrupole_coupling_size_MHz": 7.35, "highest_NQR_line_MHz": 1.95}, "O3": {"Vzz_1e21_V_per_m2": -6.4, "asymmetry": 0.65, "isotope": "17O", "quadrupole_coupling_size_MHz": 3.96, "highest_NQR_line_MHz": 1.11}, "O4": {"Vzz_1e21_V_per_m2": 7.91, "asymmetry": 0.72, "isotope": "17O", "quadrupole_coupling_size_MHz": 4.9, "highest_NQR_line_MHz": 1.36}}}, "structure": {"cell": {"a": 14.592, "c": 7.744}, "sites": [["Cu", "18f", 0.0009, 0.4055, 0.4337], ["H", "18f", 0.0281, 0.153, 0.9538], ["H", "18f", 0.0621, 0.8846, 0.1907], ["Si", "18f", 0.0408, 0.8243, 0.5417], ["O", "18f", 0.0189, 0.7195, 0.4367], ["O", "18f", 0.0441, 0.8611, 0.0713], ["O", "18f", 0.0674, 0.5593, 0.3829], ["O", "18f", 0.072, 0.1803, 0.4158]], "relaxed_in": "r²SCAN+U (U = 3 eV on Cu)", "starting_structure": "a measured one from the Crystallography Open Database"}, "ground_state": {"method": "r²SCAN+U", "program": "dft", "energy_above_hull_meV_per_atom": 7, "magnetic_order": "antiferromagnetic"}, "notes_on_the_results": {"notes": ["By Löwdin's projections, Cu's d orbitals hold 9.24 electrons, and dxy + dx²−y² − (dxz + dyz)/2 − dz² is −0.69, with z along the axis of Vzz. These counts move charge from anions to cations, so they compare only between sites with like neighbours, and to about 0.03 electron. A positive imbalance makes Vzz more positive, but uneven p orbitals, which aren't counted, often outweigh it.", "Where the asymmetry is near 1, Vzz's sign and axis say little.", "The remaining notes are on the crystal's structure and ground state.", "The electrons with a U may settle in several states, and this is the lowest that a search found in this cell."]}, "run_times": {"this_property": ["r²SCAN+U single point with electric field gradients (96 atoms, 54 k-points, spin-polarised): 2.5 min on 16 vCPUs (AMD EPYC).", "r²SCAN+U single point (96 atoms, 54 k-points, spin-polarised): 2.7 min on 16 vCPUs (AMD EPYC).", "Together these used 83 vCPU-minutes."]}}